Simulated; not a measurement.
{"formula": "ZnF2", "space_group": "P4_2/mnm", "property": "the elastic constants, and the bulk, shear and Young's moduli", "method": {"name": "small strains, starting from the crystal as relaxed in revPBE", "program": "our DFT code", "run_in": "revPBE", "as_run": ["Our DFT code strained the relaxed crystal, in revPBE."], "by_quantity": ["bulk modulus: revPBE, Hill's mean"], "in_general": "The cell is strained slightly along each independent direction, its atoms are relaxed, and the elastic constants are read from the stresses, in the ground state's own method and magnetic order. The moduli are Hill's means for a dense polycrystal at 0 K. They say how a perfect crystal gives at first, and nothing of when it yields or breaks. Our DFT code, VASP or ABINIT gives the forces and stresses, and our own scripts fit the constants to them. Outside our DFT code they also relax the atoms, and they correct VASP's stress for its cutoff."}, "notes": ["Our DFT code strained the relaxed crystal, in revPBE."], "structure": {"cell": {"a": 4.875, "c": 3.196}, "sites": [["Zn", "2a", 0, 0, 0], ["F", "4f", 0.3055, 0.3055, 0]], "relaxed_in": "revPBE", "starting_structure": "a measured one from the Crystallography Open Database"}, "values": {"bulk_modulus_in_GPa": 82, "shear_modulus_in_GPa": 32, "Young's_modulus_in_GPa": 84}, "notes_on_the_results": {"notes": ["Elastic constants in GPa (atoms relaxed under strains of about 1%, x along a and y in the plane of a and b): C₁₁ = 95.5, C₁₂ = 62.1, C₁₃ = 71.7, C₃₃ = 168, C₄₄ = 29.3, C₆₆ = 64.8.", "A polycrystal, by Hill's mean: bulk modulus 81.9 GPa, shear modulus 31.7 GPa, Young's modulus 84.2 GPa, Poisson's ratio 0.33."]}, "run_times": {"this_calculation": ["Our DFT code, revPBE relaxation in a fixed cell for the elastic constants, 4 runs (6 atoms, 216 k-points): from 4 s to 20 s (both of those: 3 steps) on 4 vCPUs (Intel Xeon), summing to 51 s."]}}